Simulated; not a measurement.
{"formula": "Y3InTe2", "space_group": "Immm", "property": "Bader charges", "method": {"name": "r²SCAN+rVV10, with Bader's analysis of the density", "program": "our DFT code", "known_error": "In our tests on over 100 crystals, our DFT code's and VASP's mean charges of an element differed by 0.01 e in the median, and by about 0.3 e at most, in perchlorates, where our DFT code's match a calculation with all the electrons."}, "notes": ["A Bader charge is not an oxidation state: in a salt it's usually smaller, and in an alloy it also counts how the atoms share the space.", "Our own script averages the atoms' charges, and gives any maximum of the density on a bond between two like atoms of a non-metal or metalloid to those atoms.", "Electrons between the atoms, as in an electride, count as an atom's unless the density has a maximum there.", "The values leave out spin–orbit coupling."], "structure": {"cell": {"a": 4.239, "b": 6.17, "c": 13.441}, "sites": [["Y", "2a", 0, 0, 0], ["Y", "4i", 0, 0, 0.3377], ["In", "2d", 0.5, 0, 0.5], ["Te", "4j", 0.5, 0, 0.1694]], "relaxed_in": "r²SCAN+rVV10", "starting_structure": "a calculated one from the Alexandria database"}, "values": {"mean_charges_e": {"Y": 1.64, "In": -1.91, "Te": -1.5}, "mean_basin_volumes_Å3": {"Y": 17.6, "In": 41.8, "Te": 40.6}}, "ground_state": {"method": "r²SCAN+rVV10", "program": "our DFT code", "energy_above_hull_meV_per_atom": 20, "magnetic_order": "none"}, "run_times": {"this_property": ["Our DFT code, r²SCAN+rVV10 single point with Bader charges (6 atoms, 480 k-points): 22 s on 4 vCPUs (AMD EPYC)."]}}